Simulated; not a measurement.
{"formula": "Cu2SnI4", "space_group": "C2/m", "property": "relaxed structure and formation energy", "method": {"name": "r²SCAN+rVV10", "program": "our DFT code", "known_error": "On layered crystals in our tests, it missed measured formation enthalpies by 0.08 eV per atom and volumes by 1.9% on average. Its competing phases and elements may have used any of our builds. Put on one zero, their energies agreed within 0.13 meV per atom in nine of ten, but about one magnetic run in fifty ended in another state."}, "notes": ["A learned potential took the relaxation's first steps, and DFT finished it. No distortion of lower symmetry was looked for, except any that an order of spins or orbitals brings, so the crystal may be unstable against one.", "The values with spin–orbit coupling rest on a further run, with no atom moved. All the others leave it out. In our tests on six compounds, our DFT code and VASP differed by 0.01 eV per atom on average in the coupling's effect on the formation energy.", "The hull is built from a list of measured and predicted phases of these elements, in the same method. Most of those were relaxed by a learned potential and then loosely by DFT, which in a few left the potential's cell as it was.", "In our tests the cohesive energies of 22 transition metals missed by 0.4 eV per atom on average, and a compound carries its elements' errors in proportion.", "A label such as I1 counts that element's sites, in the structure's order.", "The formation energy is relative to fcc Cu, grey Sn and solid I₂.", "Our list of phases has no other structure of this formula, so none was compared.", "r²SCAN binds monovalent Cu in halides too weakly against divalent Cu and the metal, by 0.3 to 0.5 eV for each Cu atom in our tests against measurement. So it makes the real CuCl, CuBr and CuI unstable, and halides with less Cu too stable.", "r²SCAN+rVV10 puts Cu's and Ag's filled d levels too high, so such a compound's gap is typically 1 to 2 eV too narrow, and can close."], "values": {"formation_energy_eV_per_atom": -0.276, "energy_above_hull_meV_per_atom": 59, "cohesive_energy_eV_per_atom": 2.78, "band_gap_eV": 1.86, "gap_is_direct": false, "least_direct_gap_eV": 2.05, "density_g_per_cm3": 5.34, "volume_Å3_per_atom": 33.5, "magnetic_order": "none", "formation_energy_with_spin_orbit_eV_per_atom": -0.259, "band_gap_with_spin_orbit_eV": 1.8, "least_direct_gap_with_spin_orbit_eV": 1.93, "dimensions_of_bonding": 2, "is_polar": false, "nearest_neighbours_Å": {"Cu–I": 2.53, "Sn–I": 3.16}, "neighbours": {"Cu": "3 I (1 at 2.53 and 2 at 2.54 Å) and 1 Cu at 2.65 Å [CuI₃, with angles of 116°]", "Sn": "6 I (4 at 3.16 and 2 at 3.18 Å) [SnI₆ octahedron, angles 86 to 94°]", "I1": "2 Cu at 2.54 Å (116° apart) and 1 Sn at 3.18 Å", "I2": "1 Cu at 2.53 Å and 2 Sn at 3.16 Å"}, "lowest_mixture_of_other_formulas": [{"formula": "Cu4I5", "space_group": "I-4", "share_of_atoms": 0.514, "formation_energy_eV_per_atom": -0.215, "structure_is_from": "OQMD"}, {"formula": "SnI2", "space_group": "P3m1", "share_of_atoms": 0.429, "formation_energy_eV_per_atom": -0.523, "structure_is_by_analogy": true}, {"formula": "Cu", "share_of_atoms": 0.057}], "energy_above_that_mixture_meV_per_atom": 59}, "structure": {"cell": {"a": 14.452, "b": 4.315, "c": 7.603, "beta": 98.45}, "sites": [["Cu", "4i", 0.4075, 0, 0.4596], ["Sn", "2a", 0, 0, 0], ["I", "4i", 0.1243, 0, 0.3822], ["I", "4i", 0.364, 0, 0.1244]], "relaxed_in": "r²SCAN+rVV10", "before_relaxation": {"source": "a calculated one from the Alexandria database", "space_group": "C2/m", "cell": {"a": 15.804, "b": 4.369, "c": 7.711, "beta": 97.36}, "sites": [["Cu", "4i", 0.4124, 0, 0.462], ["Sn", "2a", 0, 0, 0], ["I", "4i", 0.1147, 0, 0.3781], ["I", "4i", 0.3741, 0, 0.1295]]}}, "notes_on_the_results": {"notes": ["Through its 3 I, Cu shares corners with 2 Cu (Cu–I–Cu 116°) and 4 Sn. Through its 6 I, Sn shares edges with 2 Sn, and corners with 8 Cu.", "The strongest bonds, judged by their lengths, form layers, and the shortest contact between those is Cu–I at 4.05 Å.", "No moments survive from a start with parallel spins.", "The band gap is indirect, from a point near k = (0.06, 0.12, 0.48) to a point near k = (0.48, 0, 0.02). The least direct gap lies at a point near k = (0.53, 0, 0.03). Here k is in the reciprocal axes of the conventional cell."]}, "run_times": {"relaxation_and_ground_state": ["The learned potential PET-MAD, first guess at the structure, which DFT may not use (7 atoms): 14 s on 4 vCPUs (Intel Xeon).", "Our DFT code, r²SCAN+rVV10 single point, 2 runs (7 atoms): 10 s (24 k-points) and 25 s (48 k-points, spin-polarised) on 4 vCPUs (Intel Xeon).", "Our DFT code, r²SCAN+rVV10 relaxation (7 atoms, 48 k-points, 7 steps): 33 s on 4 vCPUs (Intel Xeon).", "Our DFT code, r²SCAN+rVV10 relaxation (7 atoms, 160 k-points, 3 steps): 13 s on 16 vCPUs (Intel Xeon).", "Our DFT code, r²SCAN+rVV10 single point with band energies (7 atoms, 48 k-points, bands at 99 k-points): 16 s on 16 vCPUs (Intel Xeon).", "Our DFT code, r²SCAN+rVV10 single point with band energies, 2 runs (7 atoms, 48 k-points): 19 s (bands at 26 k-points) and 23 s (bands at 42 k-points) on 4 vCPUs (Intel Xeon).", "Our DFT code, r²SCAN+rVV10+SOC single point with band energies (7 atoms, 24 k-points, bands at 12 k-points): 19 s on 16 vCPUs (Intel Xeon).", "Together these used 21 vCPU-minutes."]}}